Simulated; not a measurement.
{"formula": "YbSbI6", "space_group": "C2", "property": "orbital make-up of the electronic states", "method": {"name": "r²SCAN+rVV10, with Löwdin's projections of the states", "program": "our DFT code", "known_error": "In our tests on 61 crystals, our DFT code and VASP agreed within 0.05 eV on a centre and 1 point on a share nine times in ten, but another choice of orbitals often changes a share by 10 to 60% of itself, and typically moves a centre by 0.1 eV, or by 0.3 for an early metal's d and 0.7 for a metal's p."}, "notes": ["Our DFT code projects the states on free atoms' orbitals, made orthogonal by Löwdin's method, and our own script averages over energy, so counts and shares are approximate.", "A shell's centre is the mean energy of the middle 80% of its filled states, over all its element's atoms, and its marks are the means around their 10% and 90% points. Its count includes its share of the bonds, so a formally empty shell has one too.", "Energies are from the Fermi level, and states are counted down to −12 eV, or −17 for Yb 5d, Sb 5s, Sb 5p and I 5p. A shell may have gaps between its marks, so its centre is a mean and needn't be a level. Weight in a distant band can pull a mark far out, and the centre too.", "Densities of states are of both spins, and are converged to about 5%, except beside narrow peaks and in dips. Those at the Fermi level are averaged over about 0.1 eV, so beside a steep edge they take in its tail.", "Most metals' empty p shells aren't projected on, so their neighbours' counts and shares take in part of that weight.", "The d shell of Yb is wide enough to take in part of the neighbours' states, so its weight in the filled states and at the Fermi level can be too high.", "These states are calculated without spin–orbit coupling, which would split I 5p, Sb 5p and Yb 4f.", "The remaining notes are on the crystal's structure and ground state.", "r²SCAN binds trivalent Yb too weakly, by about 0.6 eV for each Yb atom beyond its usual error, and divalent YbCl₂ by 0.4, in our tests against measurement. It also puts Yb's filled 4f levels too high, which narrows the gap of a compound of divalent Yb or closes it.", "r²SCAN+rVV10 can give a metal moments that are too large, or that the real one lacks, and can choose the wrong order."], "caution": "The crystal's structure or ground state is in some doubt; see the notes after the results.", "structure": {"cell": {"a": 7.411, "b": 12.908, "c": 7.34, "beta": 110.04}, "sites": [["Yb", "2a", 0, 0, 0], ["Sb", "2a", 0, 0.3324, 0], ["I", "4c", 0.2453, 0.1671, 0.2557], ["I", "4c", 0.2469, 0.3347, 0.7501], ["I", "4c", 0.2459, 0.9958, 0.7467]], "relaxed_in": "r²SCAN+rVV10", "starting_structure": "a guess, made by putting other elements into another crystal's structure, and relaxing or resizing it with learned potentials"}, "values": {"filled_shells": {"Yb 5d": {"electrons_per_atom": 1.9, "centre_eV": null, "lower_mark_eV": null, "upper_mark_eV": -1.0}, "Yb 4f": {"electrons_per_atom": 13.4, "centre_eV": -1.38, "lower_mark_eV": -2.0, "upper_mark_eV": -0.7}, "Sb 5s": {"electrons_per_atom": 1.9, "centre_eV": -8.12, "lower_mark_eV": -12.4, "upper_mark_eV": -0.5}, "Sb 5p": {"electrons_per_atom": 2.4, "centre_eV": null, "lower_mark_eV": null, "upper_mark_eV": -2.5}, "I 5p": {"electrons_per_atom": 5.2, "centre_eV": -1.69, "lower_mark_eV": -3.5, "upper_mark_eV": -0.5}}, "states_at_the_fermi_level_per_eV_per_atom": 0.88, "mean_states_per_eV_per_atom_in_ranges_from_the_fermi_level": {"−1.5 to 0 eV": 1.82, "−0.3 to 0 eV": 0.7, "0 to 0.3 eV": 0.41, "0 to 1.5 eV": 0.083}, "shares_at_the_fermi_level_percent": {"Yb 4f": 51, "I 5p": 41, "Sb 5s": 6, "Yb 5d": 1}, "states_at_the_fermi_level_per_eV_per_atom_of_its_element": {"Yb 5d": 0.086, "Yb 4f": 3.56, "Sb 5s": 0.44, "Sb 5p": 0.009, "I 5p": 0.48}}, "ground_state": {"method": "r²SCAN+rVV10", "program": "our DFT code", "energy_above_hull_meV_per_atom": 1, "magnetic_order": "antiferromagnetic", "kind_of_order_is_decided_in_this_method": false}, "notes_on_the_results": {"notes": ["Part of Yb 5d lies far down, among the s bands, which pull its lower mark down to −12.1 eV, and can pull its centre too, which comes out at −4.35 eV, so neither is given as a value.", "Part of Sb 5p lies far down, among the s bands, which pull its lower mark down to −10.0 eV, and can pull its centre too, which comes out at −3.98 eV, so neither is given as a value.", "Within 1.5 eV of the Fermi level the density of states, per eV and atom and averaged over about 0.1 eV, is highest (4.81) at the lower end of that range. Within 1.5 eV of the Fermi level it is lowest (0.000) at +1.40 eV.", "The remaining notes are on the crystal's structure and ground state.", "The magnetic order is undecided, since the lowest states are too close to rank with confidence.", "With an open 4f shell on Yb, the crystal may really have a gap: in our tests r²SCAN left none in NaYbS₂, to which HSE06 gave 2.2 eV.", "Spin–orbit coupling takes the ground state's density of states at the Fermi level from 0.88 to 1.05 per eV per atom. So large a change may come from a sharp peak, and is then unreliable."]}, "run_times": {"this_property": ["Our DFT code, r²SCAN+rVV10 single point with density of states (16 atoms, 75 k-points, 500-point k-mesh for the density of states, spin-polarised): 11 min on 16 vCPUs (Intel Xeon)."]}}